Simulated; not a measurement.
{"fragment": "BH2", "formula": "BH2", "covered_by": "F*, 12 in the cell, or 10.7 a nm²", "face": "Mo(110)", "about": "Part of a network of reactions for the thermal atomic layer deposition of Mo on itself. The slab was cut from the crystal at rev-vdW-DF2's lattice (a = 3.149 Å), and is 6.7 Å thick, with its lowest 50% of atoms held. In rev-vdW-DF2's tests of this slab with Cl, CO and an adatom, a finer k-mesh than the energies' moved an energy of adsorption by up to 0.03 eV (1.5%), a wider cell (where the site was the same) by 0.02 eV (0.8%), and more held layers by 0.02 eV (0.9%), where the percentages are of those energies' mean size. ", "method": "Plane-wave PAW DFT in our DFT code. rev-vdW-DF2 made the structures and vibrations, from starts that learned potentials proposed, and r²SCAN+rVV10, optB88-vdW and RPBE are single points on those structures. optB88-vdW is close kin to rev-vdW-DF2, so their agreement shows little. RPBE has no dispersion, so it binds large fragments too weakly, to the slab and to each other. A star marks what is adsorbed. Energies are electronic, with no zero-point energy unless they say so. PET-MAD ran with D3 dispersion. The slab is Mo64, with its lowest 32 atoms held, in a cell of 1.12 nm² by 22.5 Å, with a dipole correction. Its k-mesh is 2×2 shifted for structures and 3×3 for energies, which are extrapolated from a Gaussian smearing of 0.2 eV. Each energy had a search for lower electronic states. rev-vdW-DF2's also tested for a magnet, and the other methods have spin only where it found one. In a bond or a structure the slab's atoms are marked (s) and the layer's (l), and z is from the slab's highest atom under the layer alone. Atoms count as bonded within 1.22 times the sum of their covalent radii plus 0.1 Å, and hollows of different stacking aren't told apart. Wavenumbers are with the slab held still, so by the reduced mass the stretch of a bond to one of its atoms is too low, by up to about half where that atom is much the lighter. The layer is held still too, so the stretch of a heavy atom's bond to one of its light atoms can be several times too low. The layer's copies are spectators, and whatever the equation names is added to them. Every structure has that same count, which stay whole on the slab but are arranged anew, and its energy is taken against the layer alone, as its own search arranged it, which needn't be the lowest way. What is added can squeeze the spectators into the rest of a small cell, which can cost more than on a wide face at this coverage. Only a metal atom that is added, bare or in a complex, may bond to spectators, and not if one of its ligands is their like. Any other bond to one counts as another species, and so as another step. Whether such a layer would form, or last at a process's temperature, isn't tested here.", "the_layer_alone_in_rev-vdW-DF2": {"copies_by_their_bonds": {"F to 3 Mo": 8, "F to 2 Mo": 4}}, "known_errors": ["Against 9 binding energies of H, O and small molecules on Ru, Rh and Ir, derived from measurements, the mean absolute error was 0.33 eV (29% of the mean size) in rev-vdW-DF2, 0.49 (43%) in r²SCAN+rVV10, 0.33 (29%) in optB88-vdW and 0.29 (25%) in RPBE. In rev-vdW-DF2, all of them were too strong. RPBE's error is mostly that of NH₃ and two alkanes, which it binds too weakly or not at all. In rev-vdW-DF2, 7 differences between them of over 0.2 eV (0.61 on average) were 25% off, and 100% had the right sign. So rev-vdW-DF2 missed our pass mark (0.2 eV and 25%, with differences under 50% off and 85% right in sign). Trends between faces are barely tested. No measured case had a halogen, a precursor or a large ligand, or was on Mo or a compound.", "That check is of clean faces. Among spectators only two values were checked, water's binding among O on Ru and CO's barrier to burning among O on Rh (with 0.44 of a layer, against the measured 0.5), and the mean absolute error was 0.18 eV (20% of the mean size) in rev-vdW-DF2, 0.33 (37%) in r²SCAN+rVV10, 0.18 (21%) in optB88-vdW and 0.27 (30%) in RPBE. These are too few for a pass.", "A lower arrangement may exist. A fragment that is no step's reactant has seldom had such a start.", "Of 161 random states and tops on covered faces, a search twice as long from another seed found one lower by over 0.1 eV for 29 (18%), by 1.12 eV at most, and only a higher one for 25. It found one for 1 of the 2 that had none.", "In 14 random cases with no spin in the narrower cells, VASP's r²SCAN+rVV10 gave the saddles' heights over their two ends within 0.008 eV of this program's on average (1.0% of their mean size), and 0.04 eV at worst."], "search": "The learned potential PET-MAD relaxed 72 starts, and then 32 changes to the lowest. Some were set aside, as it bonded to a spectator (10 starts); a spectator rose out of contact with the slab (8 starts). Another learned potential relaxed the lowest again. DFT relaxed 5 of the proposed structures.", "reaction": "BH3(g) → BH2* + 0.5 H2(g)", "its_energy_eV": {"covered": {"rev-vdW-DF2": -2.28, "r²SCAN+rVV10": -2.44, "optB88-vdW": -2.08, "RPBE": -1.9, "range": "0.54 eV, 25% of their mean size (0.36 eV without RPBE)", "signs": "agree"}, "clean": {"rev-vdW-DF2": -2.46, "r²SCAN+rVV10": -2.66, "optB88-vdW": -2.31, "RPBE": -2.05}}, "rise_from_the_clean_face_eV": {"rev-vdW-DF2": 0.19, "r²SCAN+rVV10": 0.21, "optB88-vdW": 0.22, "RPBE": 0.16, "range": "0.06 eV, 31% of their mean size (0.03 eV without RPBE)", "signs": "agree"}, "in_rev-vdW-DF2": {"bonded": "B to 4 Mo; H to 1 Mo", "bonded_on_the_clean_face": "B to 4 Mo; H to 1 Mo (×2)", "bonds_to_the_slab_Å": {"B1–Mo(s)": [2.14, 2.17, 2.67, 2.68], "H2–Mo(s)": [2.03]}, "own_bonds_Å": {"B1–H2": 1.26, "B1–H3": 1.23}, "bader_charge_e": -0.62, "bader_charges_e": {"B1": 0.37, "H2": -0.5, "H3": -0.5}, "work_function_eV": {"the_layer_alone": 5.59, "with_it": 5.83}, "wavenumbers_cm-1": "216 317 441 486 501 620 1076 2133 2369", "to_the_nearest_spectators_Å": ["H3–F(l) 2.87", "B1–F(l) 3.32", "B1–F(l) 3.47"], "structure_Å": "B1 0.00 0.00 1.36; H2 0.64 0.95 1.88; H3 -0.59 -0.83 2.05; Mo(s) -0.91 -1.28 -0.14; Mo(s) -1.82 1.29 -0.11; Mo(s) 1.79 -1.37 -0.09; Mo(s) 0.97 1.21 -0.11; F(l) -2.86 -2.54 1.68; F(l) -1.58 2.92 1.36; F(l) 2.44 -2.46 1.61"}, "run_times": ["a search for a fragment's layers with the learned potential PET-MAD (90 atoms): 5,253 s on 16 vCPUs (AMD EPYC).", "anneals by molecular dynamics, and relaxations with a learned potential, and not DFT (76 atoms): 202 s on one shared H100.", "relaxations with a learned potential, and not DFT, 2 runs (76 to 79 atoms): 2 s each on one shared H100.", "rev-vdW-DF2 relaxation of a slab in our DFT code, 10 runs (76 to 79 atoms): 44 to 370 s each on 16 vCPUs (AMD EPYC, Intel Xeon).", "rev-vdW-DF2 single point on a slab in our DFT code, with a search for lower electronic states, 3 runs (76 to 79 atoms): 23 to 992 s each on 16 vCPUs (AMD EPYC, Intel Xeon).", "a search for a fragment's poses with the learned potential PET-MAD (67 atoms): 129 s on 16 vCPUs (AMD EPYC).", "a search for a fragment's poses among spectators with the learned potential PET-MAD (79 atoms): 342 s on 16 vCPUs (AMD EPYC).", "r²SCAN+rVV10 single point on a slab in our DFT code, with a search for lower electronic states, 2 runs (76 to 79 atoms): 124 to 183 s each on 16 vCPUs (AMD EPYC, Intel Xeon).", "optB88-vdW single point on a slab in our DFT code, with a search for lower electronic states, 2 runs (76 to 79 atoms): 45 to 125 s each on 16 vCPUs (AMD EPYC, Intel Xeon).", "RPBE single point on a slab in our DFT code, with a search for lower electronic states, 2 runs (76 to 79 atoms): 31 to 87 s each on 16 vCPUs (AMD EPYC, Intel Xeon).", "rev-vdW-DF2 force constants of an adsorbate by finite differences in our DFT code (79 atoms): 524 s on 16 vCPUs (Intel Xeon)."]}